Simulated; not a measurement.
{"title": "On β-Si₃N₄(0001) with 6.0 F and 6.0 NH per nm², one Si atom takes 1 NMe₂ in exchange for the surface's halide", "sort": "ligand exchange", "process": "A model of a step in thermal atomic layer etching. Materials and reagents are varied systematically, so this pair needn't be a known or workable etch.", "surface": "β-Si₃N₄(0001) with 6.0 F and 6.0 NH per nm². The reacting atom is one of the top Si atoms, chosen for its bonds to F. It starts with 3 N and 1 F as neighbours, of which 1 F is terminal.", "notation": "Each energy is that of its equation's right side less the left, so it's negative where energy is released. What isn't in square brackets is a gas. NMe₂ is dimethylamide.", "series": [{"series": "On fluorides and fluorinated surfaces, a metal atom takes 1 NMe₂ in exchange for the surface's halide", "what_changes": "the surface", "here": "β-Si₃N₄(0001) with 6.0 F and 6.0 NH per nm²"}, {"series": "On β-Si₃N₄(0001) with 6.0 F and 6.0 NH per nm², one Si atom takes 1 of an anionic ligand in exchange for the surface's halide", "what_changes": "the ligand", "here": "NMe₂"}], "method": {"slab": "The slab was cut from the bulk crystal, with five atomic planes. Its lowest layers are held at the bulk's places, and their cut bonds are capped with H. Its top was annealed with the learned potential PET-MAD-S 1.6, and r²SCAN+rVV10 then chose among several forms. For this record DFT relaxed all but the 60 held atoms of the slab's 141 (Si₄₅N₆₀H₂₇F₉), in a periodic cell of 13.16 by 13.16 Å at 120° (1.50 nm²) that is 27.5 Å high.", "dft": "Plane-wave PAW DFT in our DFT code, with a cutoff of 570 eV (around which the plane waves fade out), the Γ point alone, Gaussian smearing of 0.02 eV and a dipole correction. Each gas is one molecule in a box, at the same cutoff. Structures were converged on r²SCAN+rVV10's own forces, to 0.03 eV/Å unless a doubt says otherwise, by our optimiser, in which a learned potential only chooses the next point. Each energy is then a single point with a search for lower electronic states, magnetic ones included. The values in HSE06-D3(BJ), rev-vdW-DF2, RPBE and ωB97M-V are such single points on r²SCAN+rVV10's structures, and not those methods' own minima or saddles. RPBE has no dispersion term, so can put a state that dispersion binds, as it does a large adsorbed molecule, far too high.", "search": "Each changed surface was searched with the potential PET-MAD-S 1.6, learned from r²SCAN without spin, with D3(BJ) added, in 144 relaxations from random starts, short hot dynamics, ligands placed anew and hops of anions. Only forms in which every ligand is whole and bonded to the reacting atom, and no other metal atom has moved by over 1.6 Å, were counted. Molecules' shapes and spins were searched with the learned potential OrbMol-v2. DFT relaxed the lowest one or few of each, and its own lowest is given. A lower form may exist."}, "known_errors": ["This sort missed our check against the temperatures at which chlorosilanes and TiCl₄ begin to etch fluoride powders, which tests only an order. Over 17 cases, the energy of an atom's whole removal from one flat face in r²SCAN+rVV10 put 28 of 38 like pairs (74%) in the measured order, where the mark was 75% and chance gives 50%. Those cases rest on seven slabs, and no other ligand or sort of surface was tested.", "A search with twice the effort and another seed led DFT to a form of one of the changed surfaces over 0.1 eV lower in 11 of 46 repeated cases (by up to 1.33 eV). Those repeats were made without any deeper search. On halides, slabs with 1.5 to 2.1 times the atoms changed 12 cases' energies by 0.076 eV on average (2.1% of their mean size), and by at most 0.22. VASP, on the same structures and where it found the same total moments, changed 26 cases' energies by 0.035 eV on average (1.3% of their mean size), and by at most 0.18. A finer k-mesh changed 24 cases' energies by 0.007 eV on average (0.2% of their mean size), and by at most 0.08.", "With two or more ligands on the atom, one search alone can miss a far lower form. ", "Molecules and crystals passed our check of the changes between like cases, against measured or tabulated enthalpies, which include the vibrations that these energies lack. r²SCAN+rVV10's mean errors, with their shares of the enthalpies' mean size, were 0.17 eV (5%) for 19 sublimations of halides, 0.10 eV (9%) for 13 gaseous dimers and adducts, 0.31 eV (33%) for 9 gas reactions that each exchange two to four F for Cl (half of it from InF₃ alone) and 0.33 eV (35%) for 4 reactions that form gaseous acetylacetonates. In the first two groups its values mostly lie above the enthalpies. On r²SCAN+rVV10's structures the four shares were 4, 8, 50 and 52% in HSE06-D3(BJ); 11, 10, 39 and 46% in rev-vdW-DF2; 43, 42, 41 and 53% in RPBE; 4, 5, 35 and 24% in ωB97M-V.", "Energies are electronic ones, extrapolated to no smearing, with no zero-point, thermal or entropy terms and no spin–orbit coupling. They hold for this slab and coverage, and the slab's size wasn't varied for this case.", "These are differences between minima. No barrier was calculated, nor any decomposition of the ligands, and each gas is the one written molecule, though some would condense or form larger ones."], "values": [{"quantity": "energy to take up the last ligand from its acid", "definition": "[the starting surface] + HNMe₂ → [the surface with 1 NMe₂ on its Si atom and 1 F fewer] + HF", "eV": {"r²SCAN+rVV10": 0.99, "HSE06-D3(BJ)": 0.85, "rev-vdW-DF2": 0.92, "RPBE": 1.52, "ωB97M-V": 0.86}, "agreement": "The 4 methods with dispersion agree on the sign, and span 0.14 eV, or 14% of r²SCAN+rVV10's value. RPBE, without dispersion, has the same sign as r²SCAN+rVV10."}, {"quantity": "energy to take up the last ligand from another reagent", "definition": "[the starting surface] + Ga(NMe₂)₃ → [the surface with 1 NMe₂ on its Si atom and 1 F fewer] + GaF(NMe₂)₂", "eV": {"r²SCAN+rVV10": 0.25, "HSE06-D3(BJ)": 0.17, "rev-vdW-DF2": 0.23, "RPBE": 0.61, "ωB97M-V": 0.16}, "agreement": "The 4 methods with dispersion agree on the sign, and span 0.09 eV, or 36% of r²SCAN+rVV10's value. RPBE, without dispersion, has the same sign as r²SCAN+rVV10."}], "states": {"about": "All of these are r²SCAN+rVV10's, unless a key names another method. An atom's number is its place in the cell, and a bonded neighbour is any atom within about 1.3 times the sum of the covalent radii. A slab's gap and edges are those of the whole thin slab at its k-points, surface states and underside included, so they aren't the material's own. The dipole is the whole cell's, and is positive where its positive end is on top. Numbers differ from state to state. Positions are those of the reacting atom, its ligands and their bonded neighbours, or of the atoms around a vacancy, with the vacuum along +z.", "each": [{"state": "the starting surface", "formula": "Si₄₅N₆₀H₂₇F₉", "bonded_neighbours_Å": {"Si85": "F133 1.59, N99 1.69, N94 1.71, N79 1.72"}, "bonds_that_tie_it_to_the_surface_Å": {"Si85": [1.69, 1.71, 1.72]}, "bader_charges_e": {"Si85": 3.27}, "gap_eV": {"r²SCAN+rVV10": 4.66, "HSE06-D3(BJ)": 5.05}, "band_edges_from_the_vacuum_eV": {"r²SCAN+rVV10": {"highest_filled": -6.26, "lowest_empty": -1.6}, "HSE06-D3(BJ)": {"highest_filled": -6.92, "lowest_empty": -1.87}}, "dipole_e_Å": -0.94, "positions_Å": "N79 2.00 1.40 11.54; Si85 1.55 2.22 12.98; N94 2.19 3.80 13.13; N99 -0.14 2.35 12.94; F133 2.05 1.40 14.25"}, {"state": "the surface with 1 NMe₂ on its Si atom and 1 F fewer", "formula": "Si₄₅C₂H₃₃N₆₁F₈", "other_starts_relaxed_by_dft_lie_higher_by_eV": [0.21], "bonded_neighbours_Å": {"Si85": "N99 1.71, N141 1.71, N94 1.73, N79 1.76"}, "bonds_that_tie_it_to_the_surface_Å": {"Si85": [1.71, 1.73, 1.76]}, "ligands'_bonds_to_metal_atoms_Å": ["NMe₂: N141–Si85 1.71"], "rise_from_its_starting_place_Å": 0.1, "bader_charges_e": {"Si85": 3.22, "N141": -1.56, "sum over the ligands": -0.78}, "gap_eV": {"r²SCAN+rVV10": 4.44, "HSE06-D3(BJ)": 4.87}, "band_edges_from_the_vacuum_eV": {"r²SCAN+rVV10": {"highest_filled": -5.7, "lowest_empty": -1.27}, "HSE06-D3(BJ)": {"highest_filled": -6.39, "lowest_empty": -1.53}}, "dipole_e_Å": -0.66, "positions_Å": "N79 1.97 1.40 11.58; Si85 1.52 2.20 13.08; N94 2.21 3.79 13.13; N99 -0.16 2.38 12.93; N141 1.83 1.45 14.59; C142 0.89 0.50 15.17; C143 2.84 1.85 15.55; H144 0.34 0.96 15.99; H145 1.40 -0.38 15.57; H146 0.17 0.16 14.43; H147 2.38 1.97 16.54; H148 3.29 2.81 15.30; H149 3.64 1.10 15.66"}, {"state": "HNMe₂", "formula": "C₂H₇N", "bonded_neighbours_Å": {"H1": "N2 1.01"}, "bader_charges_e": {"H1": 0.34, "N2": -1.03}}, {"state": "HF", "formula": "HF", "bonded_neighbours_Å": {"H1": "F2 0.92"}, "bader_charges_e": {"H1": 0.72, "F2": -0.72}}, {"state": "Ga(NMe₂)₃", "formula": "GaC₆H₁₈N₃", "bonded_neighbours_Å": {"Ga1": "N11 1.81, N20 1.81, N2 1.81"}, "bader_charges_e": {"Ga1": 1.65, "N20": -1.27}}, {"state": "GaF(NMe₂)₂", "formula": "GaC₄H₁₂N₂F", "bonded_neighbours_Å": {"Ga1": "F2 1.76, N3 1.79, N12 1.79"}, "bader_charges_e": {"Ga1": 1.75, "F2": -0.75, "N12": -1.28}}]}, "notes_on_the_results": {"doubts": ["The crystal's own narrow channels run straight through the slab, to its held back. Its lowest empty level lies at its back."]}, "run_times": ["r²SCAN+rVV10 relaxation in our DFT code, with the learned potential PET-MAD choosing the steps, 3 runs (141 to 149 atoms): 78 to 164 s each on 16 vCPUs (AMD EPYC, Intel Xeon).", "r²SCAN+rVV10 single point in our DFT code, with a search for lower electronic states, 3 runs (141 to 149 atoms): 74 to 209 s each on 16 vCPUs (AMD EPYC, Intel Xeon).", "search for low forms with the learned potential PET-MAD and D3(BJ) (141 atoms): 2,377 s on 32 vCPUs (Intel Xeon).", "rev-vdW-DF2 single point in our DFT code, with a search for lower electronic states, 2 runs (141 to 149 atoms): 42 to 265 s each on 16 vCPUs (AMD EPYC, Intel Xeon).", "RPBE single point in our DFT code, with a search for lower electronic states, 2 runs (141 to 149 atoms): 34 to 117 s each on 16 vCPUs (AMD EPYC).", "HSE06-D3(BJ) single point in our DFT code, with a search for lower electronic states (141 atoms): 18 s on one H200.", "ωB97M-V single point in our DFT code, with a search for lower electronic states (141 atoms): 32 s on one H200.", "search for low forms with the learned potential PET-MAD and D3(BJ) (149 atoms): 1,910 s on 16 vCPUs (Intel Xeon).", "HSE06-D3(BJ) single point in our DFT code, with a search for lower electronic states (149 atoms): 386 s on 16 vCPUs (Intel Xeon).", "ωB97M-V single point in our DFT code, with a search for lower electronic states (149 atoms): 1,097 s on 16 vCPUs (Intel Xeon).", "search for a molecule's low forms with the learned potential OrbMol-v2, 4 runs (2 to 28 atoms): 16 to 105 s each on 8 vCPUs (AMD EPYC, Intel Xeon).", "r²SCAN+rVV10 relaxation of a molecule in our DFT code, with the learned potential OrbMol-v2 choosing the steps, 4 runs (2 to 28 atoms): 12 to 39 s each on 16 vCPUs (AMD EPYC).", "r²SCAN+rVV10 single point of a molecule in our DFT code, with a search for lower electronic states, 2 runs (2 to 10 atoms): 32 to 39 s each on 8 vCPUs (AMD EPYC).", "rev-vdW-DF2 single point of a molecule in our DFT code, with a search for lower electronic states, 2 runs (2 to 10 atoms): 18 to 26 s each on 8 vCPUs (AMD EPYC).", "RPBE single point of a molecule in our DFT code, with a search for lower electronic states, 2 runs (2 to 10 atoms): 9 to 13 s each on 8 vCPUs (AMD EPYC).", "HSE06-D3(BJ) single point of a molecule in our DFT code, with a search for lower electronic states, 2 runs (2 to 10 atoms): 19 to 29 s each on 8 vCPUs (AMD EPYC).", "ωB97M-V single point of a molecule in our DFT code, with a search for lower electronic states, 2 runs (2 to 10 atoms): 66 to 83 s each on 8 vCPUs (AMD EPYC).", "r²SCAN+rVV10 single point of a molecule in our DFT code, with a search for lower electronic states, 2 runs (20 to 28 atoms): 36 to 44 s each on 16 vCPUs (AMD EPYC).", "rev-vdW-DF2 single point of a molecule in our DFT code, with a search for lower electronic states, 2 runs (20 to 28 atoms): 24 s each on 16 vCPUs (AMD EPYC).", "RPBE single point of a molecule in our DFT code, with a search for lower electronic states, 2 runs (20 to 28 atoms): 15 to 16 s each on 16 vCPUs (AMD EPYC).", "HSE06-D3(BJ) single point of a molecule in our DFT code, with a search for lower electronic states, 2 runs (20 to 28 atoms): 13 to 15 s each on one H200.", "ωB97M-V single point of a molecule in our DFT code, with a search for lower electronic states, 2 runs (20 to 28 atoms): 17 to 29 s each on one H200."]}